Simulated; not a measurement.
{"formula": "K3Y3ZrSe8", "space_group": "R-3m", "property": "band gap", "method": {"name": "HSE06, without phonons or spin–orbit coupling, but for the values that name the coupling", "program": "dft", "known_error": "In our tests on 150 semiconductors to which it gave 1 to 4 eV, HSE06 missed the measured gap by 0.3 eV on average, and was up to about 1 eV too narrow in ionic ones."}, "notes": ["The change that spin–orbit coupling makes to the gap is from HSE06 made self-consistent with it.", "In our tests on 16 gaps under 4 eV, HSE06 with the coupling was 0.2 eV narrower than measured on average, and it can be 1 eV narrower in an ionic crystal."], "values": {"band_gap_eV": 2.23, "gap_type": "direct", "valence_top_at": "Γ", "conduction_bottom_at": "Γ", "least_direct_gap_eV": 2.23, "band_gap_with_spin_orbit_eV": 2.07, "least_direct_gap_with_spin_orbit_eV": 2.07}, "structure": {"cell": {"a": 8.178, "c": 23.027}, "sites": [["K", "9d", 0.5, 0, 0.5], ["Y", "9e", 0.5, 0, 0], ["Zr", "3a", 0, 0, 0], ["Se", "6c", 0, 0, 0.264], ["Se", "18h", 0.1595, 0.8405, 0.0668]], "relaxed_in": "r²SCAN+rVV10", "starting_structure": "a calculated one from the Alexandria database"}, "ground_state": {"method": "r²SCAN+rVV10", "program": "dft", "energy_above_hull_meV_per_atom": 10, "band_gap_eV": 1.75, "magnetic_order": "none"}, "run_times": {"this_property": ["HSE06 single point with band energies, 2 runs (15 atoms): 39 s (16 k-points, bands at 2 k-points) and 44 s (25 k-points, bands at 3 k-points) on 16 vCPUs (Intel Xeon).", "r²SCAN+SOC single point with band energies (15 atoms, 16 k-points, with a search for the band edges over many further k-points): 16 s on 16 vCPUs (Intel Xeon).", "HSE06+SOC single point (15 atoms, 16 k-points): 48 s on 16 vCPUs (AMD EPYC).", "r²SCAN single point, 2 runs (15 atoms): 15 s (25 k-points) and 21 s (108 k-points) on 4 vCPUs (Intel Xeon).", "r²SCAN single point with band energies (15 atoms, 25 k-points, bands at 35 k-points): 10 s on 16 vCPUs (Intel Xeon).", "r²SCAN single point with band energies (15 atoms, 25 k-points, bands at 3 k-points): 17 s on 4 vCPUs (Intel Xeon).", "Together these used 45 vCPU-minutes."]}}